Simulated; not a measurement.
{"formula": "K2CdPb", "space_group": "Cmcm", "property": "electronic permittivity and Born charges", "method": {"name": "HSE06 perturbation theory, with the ions held, on the structure from r²SCAN", "program": "dft", "known_error": "In our tests of HSE06 on 19 crystals without moments, the electronic permittivity was typically 2% from the measured one, and at worst 35% too low."}, "notes": ["The indices and the reflectance, at normal incidence, hold well below the gap and above the vibrations, and the polarisability is by Clausius and Mossotti's relation. A single permittivity is a mean over directions, and the single index and the reflectance follow from the mean electronic permittivity. The principal indices are listed lowest first, and the birefringence is their spread.", "Tensors have x along a and y in the plane of a and b, and a Born tensor is that of the atom at its site's listed position, with a row for each direction of the field.", "The structure's stability wasn't tested in HSE06.", "The remaining notes are on the crystal's structure and ground state.", "A measured crystal that otherwise matches it is reported with a distortion to a lower symmetry, which the calculated one lacks.", "The crystal's relaxation began in space group Ama2 with 8 atoms in the primitive cell, and ended within 0.03 Å of the higher symmetry of space group Cmcm.", "The ground state's two gaps alone don't show whether spin–orbit coupling has inverted the bands.", "Without spin–orbit coupling, the gap in r²SCAN of a compound of Pb, Bi or Po can be far wider than the real one, as it is in PbTe and Bi₂Te₃."], "caution": "Some of these results are doubtful; see the notes after them.", "structure": {"cell": {"a": 11.027, "b": 8.646, "c": 6.504}, "sites": [["K", "8g", 0.1736, 0.354, 0.25], ["Cd", "4a", 0, 0, 0], ["Pb", "4c", 0, 0.7285, 0.25]], "relaxed_in": "r²SCAN", "starting_structure": "a measured one from the Crystallography Open Database"}, "values": {"electronic_permittivity": 13.0, "refractive_index": 3.6, "principal_refractive_indices": [3.228, 3.713, 3.832], "birefringence": 0.604, "reflectance_below_the_gap": 0.32, "electronic_polarisability_Å3_per_formula_unit": 29.6, "electronic_permittivity_tensor": [[10.4, 0, 0], [0, 13.8, 0], [0, 0, 14.7]], "born_charges_e": [{"site": "K", "mean": 1.07, "tensor": [[1.07, 0.05, 0], [0.34, 1.17, 0], [0, 0, 0.97]]}, {"site": "Cd", "mean": 0.26, "tensor": [[-0.73, 0, 0], [0, 0.51, -1.02], [0, -2.77, 0.99]]}, {"site": "Pb", "mean": -2.39, "tensor": [[-1.4, 0, 0], [0, -2.84, 0], [0, 0, -2.94]]}]}, "ground_state": {"method": "r²SCAN", "program": "dft", "energy_above_hull_meV_per_atom": 0, "magnetic_order": "none"}, "notes_on_the_results": {"notes": ["Where the gap without exact exchange is narrow or closed, as it is here, HSE06's electronic permittivity can be far off.", "Spin–orbit coupling may invert the bands, and these values, which leave it out, could then be far off."]}, "run_times": {"this_property": ["HSE06 single point (8 atoms, 36 k-points): 25 s on 16 vCPUs (AMD EPYC).", "HSE06 DFPT permittivity and Born charges with their ground state (8 atoms, 36 k-points, 10×10×10 k-mesh for the field's response in a reduced basis, 8,800-point k-mesh for the sum of the electric susceptibility, 2×2×2 k-mesh for the exact exchange in that response): 27 min on 32 vCPUs (AMD EPYC).", "Together these used 14 vCPU-hours."]}}